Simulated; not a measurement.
{"material": "amorphous SiO₂/largely crystalline HfO₂ with an oxide layer of 50% Y and 50% Zr", "family": "dipole layers between amorphous silica and largely crystalline hafnia", "design": {"dopant": "Y", "codopant": "Zr", "share": 50}, "added_cations_1e14_per_cm2": {"Y": 3.63, "Zr": 3.63}, "method": "Learned potentials made this structure. NEP89 quenched the two films, and PET-MAD relaxed them, and then, with every mass set to 25 u, melted the middle of the stack at 5000 K, held it at 3200 K for 4.5 ps, cooled it to 1400 K in 9 ps and then to 100 K, and relaxed it. r²SCAN at 500 eV (PAW, Γ point, dipole correction) then relaxed it for up to 12 steps, towards 0.12 eV/Å. Atoms tagged 0 stayed where the potentials put them, and those tagged 2 moved as one body. The undoped stacks' and crystalline oxides' values were calculated beforehand in the DFT code, with the same PAW files. A threshold shift is the vacuum step of a blank, which is the same stack with a layer of HfO₂, less this stack's.", "check_against_measurements": "This method missed its check: for six elements, differences between mean shifts were 0.32 V off, where 0.25 was allowed and predicting no change gives 0.44. That supports a large change's direction, and not its size. The other quantities are unchecked. Measured with Y alone, in other stacks: −0.14 V for 0.1 nm of its oxide, and −0.22 V for 0.7 nm (Zheng et al., IEEE Transactions on Electron Devices, 2022). No measured shift was compared for Zr.", "limits": "There is no silicon channel, gate metal or fixed charge, and the layer was put at the interface by hand. The potentials have no explicit long-range electrostatics. PET-MAD's energies favour large dipoles more than r²SCAN's do, so it probably exaggerates differences between layers. The slab's free faces can set its gap. The melt's height is fixed by an assumed volume for each oxide, which the added thickness mostly repeats.", "note": "This is one small glass. Its step scatters from glass to glass by 0.6 to 1.2 V, depending on the layer, so only the mean of many is a prediction. A state's shares are as the DFT code divides it among the atoms, and another division would give other shares.", "zero_of_the_shifts": "The blank only adds HfO₂ to HfO₂, which should shift nothing, yet its vacuum step lies 0.26 ± 0.05 V from that of the stack with no layer, for an unknown cause. So the zero of these shifts is unsure by about that much, and those from the blank were mostly more negative than the measured ones.", "threshold_shift_of_all_cells_V": {"mean": -0.286, "standard_error": 0.068, "cells": 128, "mean_from_the_stack_with_no_layer": -0.021}, "r2SCAN": {"vacuum_step_hafnia_less_silica_eV": -0.158, "slab_gap_eV": 3.72, "highest_filled_state_shares": {"O": 0.96, "Si": 0.0, "Hf": 0.04, "Y": 0.0, "Zr": 0.0}, "lowest_empty_state_shares": {"O": 0.37, "Si": 0.0, "Hf": 0.23, "Y": 0.03, "Zr": 0.37}, "threshold_shift_V": -0.987, "largest_force_left_eV_per_angstrom": 0.086, "dopants": {"Y": {"effective_coordination_number": 5.6, "oxygen_bond_angstrom": 2.283, "share_of_its_oxygens_on_Si": 0.32, "share_of_its_oxygens_on_Hf": 0.84}, "Zr": {"effective_coordination_number": 5.28, "oxygen_bond_angstrom": 2.08, "share_of_its_oxygens_on_Si": 0.26, "share_of_its_oxygens_on_Hf": 0.79}}, "Si_O_Si_bridges": 42, "oxygens_on_one_Si": 12, "O_O_bonds": 0}, "structure_from_the_learned_potentials": {"cell_angstrom": [10.5, 10.5, 29.0], "elements": "O O O O O O O O O Si O O Si Si O Si Si Si O O O O O O O Si O O O O O Si O O O O O O O O O O Si Si Si O Si O O O Si O O O Si Si O O Si Si Si O Si O Si Si O O Si O Si Si O Hf O O Hf Hf Hf O O Hf Hf O O O O Hf O O O O Hf Hf Hf Hf Hf O O O O Hf Hf O O O Hf O Hf O O O Hf Hf O O Hf O O Hf O Hf O O O Hf Hf O O O O O O Hf O O O O O O O O O O O O Y Y O O Y O Zr Zr O O O O O O O Zr O Y O Zr", "tags": "0110111011010100010100100010011100100001110011011111110100010000010011112111221212211112112211111122211222221222112122222212122111112212221211111111111111111111111111", "positions_angstrom": [[2.528, 2.356, 7.745], [2.615, 7.975, 10.826], [9.713, 0.99, 10.536], [9.384, 2.866, 5.472], [1.666, 5.795, 12.089], [0.306, 4.774, 14.017], [6.274, 9.518, 15.779], [5.701, 1.542, 8.13], [4.17, 1.969, 10.15], [2.12, 8.724, 9.456], [9.777, 0.232, 5.742], [8.484, 6.761, 12.055], [1.121, 2.605, 8.519], [9.876, 1.946, 11.913], [4.651, 5.591, 5.202], [5.046, 5.304, 8.356], [5.757, 1.38, 6.517], [9.748, 10.006, 9.81], [10.267, 6.33, 7.558], [8.353, 2.282, 12.427], [6.161, 8.542, 7.86], [0.676, 4.146, 8.362], [0.258, 8.052, 12.289], [8.3, 8.687, 6.19], [2.06, 7.514, 8.343], [2.782, 2.344, 6.126], [3.009, 10.094, 9.251], [6.246, 7.569, 5.417], [6.214, 5.723, 7.325], [8.832, 9.109, 10.845], [0.716, 9.352, 9.897], [9.156, 8.285, 12.214], [2.756, 3.814, 5.438], [6.211, 10.37, 6.043], [6.84, 2.22, 10.346], [10.495, 1.789, 7.677], [9.468, 9.701, 8.196], [2.093, 6.323, 6.033], [4.251, 1.66, 5.904], [2.738, 8.045, 13.214], [1.573, 1.872, 9.916], [7.16, 6.915, 9.84], [6.706, 8.83, 6.363], [8.045, 3.649, 6.058], [1.715, 7.425, 12.105], [3.069, 0.473, 11.776], [3.29, 5.213, 6.021], [7.294, 4.602, 11.438], [0.216, 1.243, 13.116], [4.745, 6.669, 9.188], [2.905, 0.946, 10.222], [5.469, 4.038, 9.225], [5.402, 8.85, 10.538], [1.968, 6.463, 15.621], [1.117, 7.121, 7.072], [7.065, 3.0, 11.762], [1.428, 1.684, 5.477], [7.371, 4.934, 5.23], [9.78, 4.975, 8.324], [1.027, 4.328, 12.639], [6.162, 5.963, 5.719], [6.855, 2.518, 6.082], [9.676, 9.382, 6.626], [8.59, 4.231, 7.498], [10.389, 1.69, 6.046], [5.888, 7.842, 9.353], [3.717, 4.89, 7.551], [0.492, 8.458, 6.38], [8.009, 5.872, 10.733], [9.239, 5.362, 9.802], [5.538, 2.437, 9.432], [9.031, 7.667, 17.577], [3.538, 8.997, 23.798], [1.812, 0.197, 19.044], [5.402, 6.533, 18.413], [4.288, 0.95, 17.476], [1.789, 2.597, 23.368], [1.79, 7.846, 23.365], [4.417, 9.088, 12.308], [7.041, 6.556, 23.734], [8.83, 2.607, 18.907], [3.538, 5.182, 22.267], [5.289, 7.845, 23.366], [1.52, 0.898, 17.127], [3.666, 8.489, 16.116], [5.375, 7.617, 13.228], [1.798, 4.489, 17.704], [0.043, 10.432, 22.267], [0.057, 0.157, 19.993], [5.631, 2.522, 19.365], [0.037, 3.747, 23.791], [5.288, 9.312, 21.978], [1.829, 4.151, 19.643], [5.251, 0.614, 19.335], [5.329, 4.408, 18.976], [0.774, 1.156, 15.067], [2.759, 2.61, 17.047], [0.455, 9.649, 15.412], [0.04, 6.558, 23.734], [3.54, 1.307, 23.74], [1.79, 4.061, 21.976], [5.782, 4.253, 15.653], [1.612, 8.338, 16.443], [8.792, 9.316, 21.974], [1.791, 1.334, 21.786], [8.792, 6.587, 21.78], [8.789, 2.595, 23.36], [0.04, 8.999, 23.792], [8.725, 0.608, 19.294], [7.036, 3.745, 23.787], [5.286, 1.333, 21.78], [7.04, 1.306, 23.731], [8.71, 4.719, 19.082], [5.401, 7.993, 16.946], [5.289, 6.584, 21.782], [1.285, 3.067, 15.701], [5.288, 2.596, 23.361], [8.789, 4.064, 21.973], [8.795, 1.336, 21.778], [0.039, 5.181, 22.266], [1.792, 6.583, 21.782], [7.04, 10.429, 22.265], [4.372, 3.885, 17.218], [3.539, 3.748, 23.793], [5.631, 9.114, 18.589], [7.038, 5.181, 22.265], [3.539, 10.43, 22.271], [2.316, 2.33, 19.078], [1.806, 8.888, 18.282], [9.402, 1.519, 15.607], [6.966, 4.208, 17.592], [6.333, 2.197, 15.643], [1.792, 9.31, 21.974], [8.791, 7.848, 23.362], [7.081, 10.431, 20.154], [3.539, 6.556, 23.737], [0.04, 1.306, 23.737], [5.287, 4.062, 21.971], [3.535, 10.495, 20.107], [7.04, 8.997, 23.791], [10.482, 4.869, 20.048], [9.142, 9.262, 17.945], [9.474, 4.402, 17.154], [8.447, 6.805, 18.809], [7.711, 0.822, 17.512], [7.469, 4.756, 14.782], [8.518, 9.896, 15.787], [3.75, 6.392, 14.356], [3.258, 1.58, 15.018], [0.007, 3.47, 11.666], [7.29, 6.834, 14.26], [8.534, 8.75, 13.629], [3.873, 2.207, 13.097], [0.586, 4.999, 16.03], [4.88, 0.13, 13.552], [4.29, 4.229, 14.344], [5.701, 2.789, 12.588], [6.977, 5.133, 20.12], [3.592, 4.906, 20.072], [7.924, 7.657, 16.345], [2.33, 3.353, 12.71], [5.087, 0.598, 15.621], [5.503, 6.348, 15.659], [6.456, 7.536, 19.949], [10.425, 7.08, 16.953], [8.164, 2.664, 16.818]]}, "structure_after_r2SCAN": {"cell_angstrom": [10.5, 10.5, 29.0], "elements": "O O O O O O O O O Si O O Si Si O Si Si Si O O O O O O O Si O O O O O Si O O O O O O O O O O Si Si Si O Si O O O Si O O O Si Si O O Si Si Si O Si O Si Si O O Si O Si Si O Hf O O Hf Hf Hf O O Hf Hf O O O O Hf O O O O Hf Hf Hf Hf Hf O O O O Hf Hf O O O Hf O Hf O O O Hf Hf O O Hf O O Hf O Hf O O O Hf Hf O O O O O O Hf O O O O O O O O O O O O Y Y O O Y O Zr Zr O O O O O O O Zr O Y O Zr", "tags": "0110111011010100010100100010011100100001110011011111110100010000010011112111221212211112112211111122211222221222112122222212122111112212221211111111111111111111111111", "positions_angstrom": [[2.528, 2.356, 7.745], [2.675, 7.949, 10.786], [9.703, 0.95, 10.403], [9.384, 2.866, 5.472], [1.732, 5.661, 11.884], [0.408, 4.5, 13.787], [6.369, 8.988, 15.498], [5.701, 1.542, 8.13], [4.223, 1.904, 10.202], [2.164, 8.724, 9.434], [9.777, 0.232, 5.742], [8.547, 6.649, 11.944], [1.121, 2.605, 8.519], [9.959, 1.861, 11.771], [4.651, 5.591, 5.202], [5.046, 5.304, 8.356], [5.757, 1.38, 6.517], [9.78, 9.954, 9.78], [10.267, 6.33, 7.558], [8.48, 2.254, 12.331], [6.161, 8.542, 7.86], [0.676, 4.146, 8.362], [0.312, 7.909, 12.175], [8.3, 8.687, 6.19], [2.06, 7.514, 8.343], [2.782, 2.344, 6.126], [3.058, 10.069, 9.174], [6.246, 7.569, 5.417], [6.214, 5.723, 7.325], [8.883, 9.029, 10.789], [0.762, 9.34, 9.872], [9.218, 8.157, 12.114], [2.756, 3.814, 5.438], [6.211, 10.37, 6.043], [6.91, 2.212, 10.272], [10.495, 1.789, 7.677], [9.468, 9.701, 8.196], [2.093, 6.323, 6.033], [4.251, 1.66, 5.904], [2.768, 7.799, 13.174], [1.609, 1.805, 9.872], [7.182, 6.849, 9.762], [6.706, 8.83, 6.363], [8.045, 3.649, 6.058], [1.765, 7.283, 12.014], [3.06, 0.32, 11.716], [3.29, 5.213, 6.021], [7.262, 4.549, 11.372], [0.308, 1.067, 12.889], [4.747, 6.66, 9.188], [2.936, 0.883, 10.202], [5.44, 4.023, 9.223], [5.47, 8.829, 10.472], [2.148, 5.976, 15.391], [1.117, 7.121, 7.072], [7.158, 2.931, 11.719], [1.428, 1.684, 5.477], [7.371, 4.934, 5.23], [9.78, 4.975, 8.324], [1.15, 4.157, 12.402], [6.162, 5.963, 5.719], [6.855, 2.518, 6.082], [9.676, 9.382, 6.626], [8.59, 4.231, 7.498], [10.389, 1.69, 6.046], [5.92, 7.805, 9.318], [3.717, 4.89, 7.551], [0.492, 8.458, 6.38], [7.998, 5.793, 10.664], [9.265, 5.305, 9.797], [5.558, 2.423, 9.442], [9.188, 7.137, 17.303], [3.749, 8.258, 23.438], [2.02, -0.314, 18.744], [5.568, 5.952, 18.096], [4.435, 0.398, 17.21], [2.0, 1.857, 23.008], [2.001, 7.106, 23.006], [4.447, 8.851, 12.202], [7.252, 5.817, 23.375], [8.987, 2.046, 18.65], [3.749, 4.442, 21.908], [5.5, 7.105, 23.007], [1.648, 0.428, 16.828], [3.786, 8.023, 15.816], [5.395, 7.283, 12.953], [1.997, 3.977, 17.393], [0.254, 9.692, 21.907], [0.261, -0.458, 19.671], [5.94, 1.922, 18.99], [0.248, 3.007, 23.432], [5.499, 8.572, 21.618], [2.042, 3.62, 19.315], [5.471, 0.024, 19.04], [5.53, 3.804, 18.649], [0.852, 0.699, 14.826], [2.912, 2.119, 16.718], [0.577, 9.181, 15.095], [0.251, 5.818, 23.374], [3.752, 0.567, 23.38], [2.001, 3.321, 21.616], [5.985, 3.83, 15.348], [1.745, 7.867, 16.114], [9.003, 8.576, 21.614], [2.002, 0.595, 21.426], [9.004, 5.847, 21.42], [9.0, 1.855, 23.001], [0.251, 8.259, 23.432], [8.92, 0.034, 19.063], [7.248, 3.006, 23.428], [5.497, 0.593, 21.42], [7.252, 0.566, 23.371], [8.93, 4.174, 18.785], [5.478, 7.491, 16.682], [5.5, 5.844, 21.423], [1.414, 2.603, 15.372], [5.499, 1.856, 23.002], [9.0, 3.324, 21.613], [9.006, 0.596, 21.418], [0.25, 4.441, 21.906], [2.003, 5.843, 21.423], [7.251, 9.69, 21.906], [4.566, 3.308, 16.924], [3.75, 3.008, 23.434], [5.785, 8.539, 18.321], [7.249, 4.441, 21.906], [3.75, 9.69, 21.912], [2.505, 1.804, 18.781], [1.974, 8.397, 17.942], [9.506, 1.0, 15.404], [7.144, 3.743, 17.211], [6.534, 1.754, 15.385], [2.003, 8.57, 21.614], [9.002, 7.108, 23.003], [7.29, 9.75, 19.832], [3.75, 5.816, 23.378], [0.251, 0.566, 23.378], [5.498, 3.322, 21.612], [3.737, 9.878, 19.768], [7.251, 8.257, 23.431], [10.686, 4.262, 19.732], [9.32, 8.719, 17.702], [9.644, 3.835, 16.875], [8.635, 6.247, 18.525], [7.782, 0.248, 17.303], [7.506, 4.452, 14.308], [8.634, 9.402, 15.62], [3.836, 5.977, 14.061], [3.445, 1.171, 14.802], [0.109, 3.347, 11.426], [7.314, 6.547, 14.01], [8.564, 8.573, 13.507], [3.97, 2.046, 12.977], [0.738, 4.532, 15.787], [5.062, -0.163, 13.327], [4.312, 3.791, 14.207], [5.843, 2.591, 12.559], [7.174, 4.504, 19.778], [3.83, 4.284, 19.748], [8.069, 7.154, 16.092], [2.479, 3.238, 12.427], [5.28, 0.156, 15.376], [5.584, 5.895, 15.358], [6.625, 6.912, 19.643], [10.574, 6.568, 16.651], [8.272, 2.088, 16.636]]}, "run_times": ["melt and quench of 2 cells with the learned potential PET-MAD, 64 runs (166 atoms): 2,063 to 6,118 s each on 4 vCPUs (AMD EPYC, Intel Xeon).", "r²SCAN relaxation, 128 runs (166 atoms): 125 to 1,102 s each on 16 vCPUs (AMD EPYC, Intel Xeon).", "HSE06 single point, 4 runs (166 atoms): 423 to 1,475 s each on 16 vCPUs (AMD EPYC, Intel Xeon)."]}